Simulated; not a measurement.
{"formula": "RhSn4", "space_group": "P3_121", "property": "surface energy and work function", "of": {"face": "(1 0 -1 0)", "terminations": ["Sn, with Rh at 0.30 Å beneath it as cut", "Sn, with Sn at 0.91 Å and RhSn2 at 1.40 Å beneath it as cut"]}, "method": {"name": "r²SCAN on a slab", "program": "dft", "known_error": "In our r²SCAN tests, work functions were 0.2 eV too low on average and up to 0.7 (37 faces of 16 crystals), and five elements' mean surface energies within 21% of measurement; compounds' are untested."}, "notes": ["The surface stress is rough: in our test on one face of a metal, it went from 0.8 to 1.9 N/m with the mesh and the thickness.", "The cut parts a slightly buckled plane of atoms, and a face that ends in the whole plane can have very different values.", "The cut breaks 18.6 Sn–Sn (3.11 to 3.37 Å) and 10.1 Rh–Sn (2.75 to 2.85 Å) bonds per nm², for the two new faces together.", "The slab's two sides differ, so its energy and stress are their means, and any pair of numbers is in the order of the terminations.", "The slab is bare and stoichiometric. A learned potential (PET-OMat) chose its cut and starting positions, from which r²SCAN relaxed it, with its middle held. A reconstruction may have been missed, and no other thickness was tried.", "The values leave out spin–orbit coupling.", "The remaining notes are on the crystal's structure and ground state.", "r²SCAN puts grey tin, the reference for Sn, about 0.1 eV per atom too far below white tin, the metal (against the real difference in Mehl et al., arXiv:2010.07168). So a metal's formation energy can be about 0.1 eV too high for each Sn atom, as our fit to measured intermetallics also finds, with a wide scatter. That changes its energy above the hull only where elemental Sn is a competing phase."], "caution": "Some of these results are doubtful; see the notes after them.", "structure": {"cell": {"a": 6.833, "c": 8.653}, "sites": [["Rh", "3a", 0.3113, 0, "1/3"], ["Sn", "3b", 0.0828, 0, "5/6"], ["Sn", "3b", 0.627, 0, "5/6"], ["Sn", "6c", 0.2371, 0.497, 0.9322]], "relaxed_in": "r²SCAN", "starting_structure": "a calculated one from the Materials Cloud three-dimensional crystals database, as copied in the data set Massive Atomic Diversity", "slab": {"atoms": 30, "thickness_A": 11.8, "surface_cell": {"a": 6.83, "b": 8.65, "gamma": 90.0}}}, "values": {"mean_surface_energy_J_per_m2": 0.76, "work_function_eV": [4.31, 4.26], "mean_tensile_surface_stress_averaged_over_directions_N_per_m": 0.7, "outer_atoms_move_out_from_slab_middle_A": [{"Sn": -0.19}, {"Sn": -0.2}]}, "ground_state": {"method": "r²SCAN", "program": "dft", "energy_above_hull_meV_per_atom": 25, "magnetic_order": "none"}, "notes_on_the_results": {"notes": ["Relaxing moves Sn atoms by up to 1.2 Å, so the values are of a face that has rearranged, and may no longer end as it was cut.", "Another cut of this face gives 0.79 J/m²."]}, "run_times": {"this_property": ["The learned potential PET-OMat, first guess at the structure, which DFT may not use (15 atoms): 10 s on 4 vCPUs (AMD EPYC).", "The learned potential PET-OMat, screening and relaxations of candidate slabs, 3 runs (at most 112 atoms): from 55 s (1 face) to 3.5 min (12 faces) on 16 vCPUs (AMD EPYC), summing to 6.0 min.", "r²SCAN relaxation in a fixed cell, 6 runs (cell with vacuum): from 8.8 min (30 atoms, 30 k-points, 10 steps) to 4.7 h (90 atoms, 12 k-points, 14 steps) on 16 vCPUs (AMD EPYC), summing to 6.6 h.", "r²SCAN single point, 11 runs: from 19 s (15 atoms, 8×8×8 k-mesh) to 19 min (60 atoms, 32 k-points, cell with vacuum) on 16 vCPUs, summing to 53 min.", "r²SCAN single point (90 atoms, 20 k-points, cell with vacuum): 18 min on 32 vCPUs (AMD EPYC).", "Together these used 131 vCPU-hours.", "These runs were for 6 cuts of its faces together."]}}